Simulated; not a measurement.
{"formula": "Li2CdNpF8", "space_group": "I-4", "property": "magnetic ground state among collinear orders", "method": {"name": "r²SCAN", "program": "dft", "known_error": "On compounds of Ce, Yb and the actinides in our tests, it told rightly whether a magnet has a net moment or is an antiferromagnet in 29 of 41, and gave moments to 30 of 43 that have no magnetic order."}, "notes": ["The moments are spins alone, and a site's is that within a sphere whose radius is about 0.4 of its atom's shortest bond.", "The values with spin–orbit coupling rest on a further run, with no atom moved and the spins started along c. All the others leave it out. A small change in an actinide's spin doesn't show that the coupling matters little.", "A partly filled 5f shell has several states in r²SCAN, and a calculation can end in one that is up to 0.1 eV per atom above the lowest, with another gap and another ranking of the magnetic orders.", "The moments on neptunium are the spins alone, without the orbital moment, which opposes the spin and is usually as large or larger. The real moments on neptunium, and their order, may be quite different, or they may vanish.", "r²SCAN puts the filled 5f levels of neptunium too high and the empty ones too low, so the real gap may be much wider than r²SCAN's, as it was by 1.5 to 2 eV in our tests of three dioxides.", "With spin–orbit coupling a gap in r²SCAN is usually too narrow, so it needn't be nearer the real one than the gap without."], "caution": "Some of these results are doubtful; see the notes after them.", "values": {"magnetic_order": "ferromagnetic", "kind_of_order_is_decided_in_this_method": false, "net_moment_μB_per_formula_unit": 3.0, "magnetisation_T": 0.24, "site_moments_μB": {"Np": 2.62}, "with_spin_orbit": {"sizes_of_spin_moments_μB": {"Np": 2.49}, "net_spin_moment_μB_per_formula_unit": 2.87}, "without_it_on_the_same_k_points": {"sizes_of_spin_moments_μB": {"Np": 2.62}, "net_spin_moment_μB_per_formula_unit": 3.0}, "list_of_orders": [{"order": "spins opposed in half of the Np–Np pairs at 5.18 Å and half at 6.57 Å", "energy_meV_per_magnetic_atom": -0.2}, {"order": "spins opposed in all of the Np–Np pairs at 5.18 Å and half at 6.57 Å", "energy_meV_per_magnetic_atom": -0.2}, {"order": "spins opposed in none of the Np–Np pairs at 5.18 Å and all at 6.57 Å", "energy_meV_per_magnetic_atom": -0.1}, {"order": "parallel spins", "energy_meV_per_magnetic_atom": 0}]}, "structure": {"cell": {"a": 5.183, "c": 10.904}, "sites": [["Li", "2a", 0, 0, 0], ["Li", "2c", 0, 0.5, 0.25], ["Cd", "2b", 0, 0, 0.5], ["Np", "2d", 0, 0.5, 0.75], ["F", "8g", 0.1656, 0.2696, 0.9112], ["F", "8g", 0.1715, 0.7737, 0.3331]], "relaxed_in": "r²SCAN", "starting_structure": "a calculated one from the Alexandria database"}, "ground_state": {"method": "r²SCAN", "program": "dft", "energy_above_hull_meV_per_atom": 8}, "notes_on_the_results": {"notes": ["By their coarse meshes of k-points, the list's energies can be several meV off.", "The lowest orders that were compared lie within 1 meV per magnetic atom of each other, so in this method the crystal would order only below about 10 K, if at all, unless other pairs of spins couple more strongly.", "The magnetic order is undecided, since the lowest states are too close to rank with confidence. One of them has opposed spins and no net moment, and the values are for another.", "This is the lowest state found from five collinear starts. The list's distances and energies, per Np, are from rougher runs with fewer k-points, on the structure relaxed from parallel spins. With the full k-points, and relaxed only where that promised a gain, the best other state lies within 0.1 meV per Np of it. The list leaves out the state without moments, which lies at +2575."]}}